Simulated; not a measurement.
{"formula": "Cu2CoSnSe4", "space_group": "I-4", "property": "magnetic ground state among collinear orders", "method": {"name": "r²SCAN", "program": "dft", "known_error": "On insulators without a U in our tests, it told rightly whether a magnet has a net moment or is an antiferromagnet in 124 of 135, missed measured ordered moments by 0.4 μB on average, and gave an order to 9 of 22 that really have none. Its competing phases and elements may have used any of our builds. Put on one zero, their energies agreed within 0.13 meV per atom in nine of ten, but about one magnetic run in fifty ended in another state."}, "notes": ["The moments are spins alone, and a site's is that within a sphere whose radius is about 0.4 of its atom's shortest bond.", "The values with spin–orbit coupling rest on a further run, with no atom moved and the spins started along c. All the others leave it out."], "caution": "Some of these results are doubtful; see the notes after them.", "structure": {"cell": {"a": 5.652, "c": 11.325}, "sites": [["Cu", "2a", 0, 0, 0], ["Cu", "2c", 0, 0.5, 0.25], ["Co", "2b", 0, 0, 0.5], ["Sn", "2d", 0, 0.5, 0.75], ["Se", "8g", 0.2354, 0.2633, 0.3824]], "relaxed_in": "r²SCAN", "starting_structure": "a calculated one from the Materials Project"}, "values": {"magnetic_order": "antiferromagnetic", "kind_of_order_is_decided_in_this_method": true, "net_moment_μB_per_formula_unit": 0.0, "site_moments_μB": {"Co": [2.26, -2.26], "Se": [0.04, -0.04]}, "with_spin_orbit": {"sizes_of_spin_moments_μB": {"Co": 2.26}}, "without_it_on_the_same_k_points": {"sizes_of_spin_moments_μB": {"Co": 2.26}}, "list_of_orders": [{"order": "the ground state's order (spins opposed in half of the Co–Co pairs at 5.66 Å and half at 6.93 Å)", "energy_meV_per_magnetic_atom": -37}, {"order": "spins opposed in none of the Co–Co pairs at 5.66 Å and all at 6.93 Å", "energy_meV_per_magnetic_atom": -25}, {"order": "spins opposed in all of the Co–Co pairs at 5.66 Å and half at 6.93 Å", "energy_meV_per_magnetic_atom": -14.0}, {"order": "parallel spins", "energy_meV_per_magnetic_atom": 0}]}, "ground_state": {"method": "r²SCAN", "program": "dft", "energy_above_hull_meV_per_atom": 0}, "notes_on_the_results": {"notes": ["By their coarse meshes of k-points, the list's energies can be several meV off.", "Spins are opposed in half of the Co–Co pairs at 5.65 Å and in half at 6.93 Å. The spins form alternating (101) layers, 5.1 Å apart.", "This is the lowest state found from five collinear starts. The list's distances and energies, per Co, are from rougher runs with fewer k-points, on the structure relaxed from parallel spins. With the two compared states relaxed and with the full k-points, this state lies 35 meV per Co below parallel spins. The list leaves out the state without moments, which lies at +1461.", "Without a U, the gap in r²SCAN of a compound with moments on an open d shell can be several times too narrow."]}}